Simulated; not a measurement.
{"formula": "Tb2Al", "space_group": "Pnma", "property": "electric field gradients and quadrupole couplings", "method": {"name": "r²SCAN", "program": "our DFT code", "known_error": "In our tests on 74 crystals, 83 quadrupole couplings of various elements lay typically 10% from the measured ones, and within 25% four times in five, though small ones can be far off."}, "notes": ["The gradients are for atoms at rest. Vzz is the tensor's principal value of largest size. A coupling is the size of eQVzz/h, for the isotope's tabulated quadrupole moment Q (Stone, IAEA, INDC(NDS)-0833, 2021). A site's number counts its element's sites in the structure's order.", "In our tests on five metals of lanthanides with 4f in the core, each relaxed in both codes, our DFT code's and VASP's gradients at atoms other than the lanthanide and Pt differed by up to a quarter, and small ones and their asymmetries by more.", "Any hyperfine field from the 4f moments of Tb is left out.", "The remaining notes are on the crystal's structure and ground state.", "Tb is calculated as trivalent, with its 4f electrons held in the core, so their moment and levels are left out. Its PAW file is pslibrary's, regenerated with an added f projector that was set by agreement with VASP."], "caution": "The crystal's structure or ground state is in some doubt; see the notes after the results.", "values": {"sites": {"Tb1": {"Vzz_1e21_V_per_m2": null}, "Tb2": {"Vzz_1e21_V_per_m2": null}, "Al": {"Vzz_1e21_V_per_m2": -0.94, "asymmetry": 0.54, "Vzz_axis": "along b", "isotope": "27Al", "quadrupole_coupling_size_MHz": 3.33, "highest_NQR_line_MHz": 0.95}}}, "structure": {"cell": {"a": 6.567, "b": 5.114, "c": 9.479}, "sites": [["Tb", "4c", 0.0253, 0.25, 0.2083], ["Tb", "4c", 0.1911, 0.25, 0.5744], ["Al", "4c", 0.211, 0.25, 0.8975]], "relaxed_in": "r²SCAN", "starting_structure": "a calculated one from the Materials Project"}, "ground_state": {"method": "r²SCAN", "program": "our DFT code", "energy_above_hull_meV_per_atom": 0, "magnetic_order_without_4f_moments": "none"}, "notes_on_the_results": {"notes": ["In 10²¹ V/m², Vzz comes out as +7.45 (asymmetry 0.20) at Tb1 and −3.07 (asymmetry 0.53) at Tb2. That isn't given as a value, since the 4f electrons are frozen as a round shell, which leaves out their own gradient.", "By Löwdin's projections, Al's p orbital along the axis of Vzz holds 0.88 electrons, and the two across it 0.82 each on average. These counts move charge from anions to cations, so they compare only between sites with like neighbours, and to about 0.03 electron. In our tests an imbalance of under 0.2 electron followed the gradient poorly.", "The remaining notes are on the crystal's structure and ground state.", "Learned potentials relaxed some other structures of this formula and put them higher, and DFT didn't calculate them, so one may still be lower."]}, "run_times": {"this_property": ["Our DFT code, r²SCAN single point with electric field gradients, 2 runs (12 atoms): 7 s (280 k-points) and 10 s (630 k-points) on 16 vCPUs (AMD EPYC).", "Our DFT code, r²SCAN single point (12 atoms, 280 k-points): 10 s on 16 vCPUs (AMD EPYC).", "Together these used 7.2 vCPU-minutes."]}}